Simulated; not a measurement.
{"reaction": "GaH2Ph → GaH + C6H6", "what": "Reductive elimination of H–Ph from dihydrido(phenyl)gallium, in the gas", "ligands": {"Ph": "phenyl"}, "about": "Each species is calculated as one uncharged molecule in vacuum, in its lowest form found, whatever its form in a real solid, liquid or vapour. Molecules are chosen to fill series, and some have never been made.", "series": ["Reductive elimination of H–Ph from MH2Ph, in the gas", "Reductive elimination of H–X from GaH2X, in the gas"], "method": {"program": "The DFT code, in Gaussian basis sets, with all electrons and scalar relativity (X2C).", "structures": "Shapes, conformers and spins were searched with the learned potential OrbMol-v2. The lowest few of each spin were then relaxed in PBE0-D3(BJ), which also gave the harmonic vibrations. That used x2c-TZVPPall on C and H, and the energies' basis on other atoms.", "energies": "Single points on those structures, each with a search for lower electronic states, in x2c-TZVPPall (quadruple zeta from K on) with added diffuse functions, and with no counterpoise correction. Open shells are unrestricted, and so is a singlet where that lowers it. Each species has the spin that is lowest in ωB97M-V, which is the main method. ωB97M(2) is a double hybrid.", "CCSD(T)": "On restricted Hartree–Fock orbitals, in x2c-TZVPPall, plus MP2's change on going to x2c-QZVPPall with added diffuse functions. Hf to Hg instead have cc-pwCVTZ-PP and cc-pwCVQZ-PP, with core potentials. The valence is correlated, with any shells just under it, and the rest is frozen. It isn't extrapolated to a complete basis.", "thermal_terms": "An ideal gas at 1 bar, of rigid rotors with PBE0-D3(BJ)'s unscaled harmonic vibrations. The entropy of modes under about 100 cm⁻¹ is damped by Grimme's formula. Only one conformer counts, so entropies and free energies of floppy molecules are rough. All the methods share these terms, and the spin–orbit shift.", "charges_and_bond_orders": "Intrinsic charges and spin populations come from the DFT code's own form of intrinsic atomic orbitals, and bond orders are Wiberg–Mayer indices in similar orbitals.", "spin_orbit_coupling": "Only degenerate radicals' first-order lowering is counted, from their PBE0 orbitals, or for a free atom from the DFT code's built-in PBE atom."}, "check_against_measurements": "This reaction counts as unchecked, as the check had too few cases like it. On 16 measured enthalpies of reductive elimination (of H2, CH4, SiH4 or a halogen, mostly from groups 13 and 14), ωB97M-V is off by a mean of 11 kJ/mol (3.7%), and passes the marks that were set beforehand.", "check_of_the_search": "Of 139 random reactions that were searched again, with 2.5 times the effort and other random starts, 0 of 263 species and 2 of 32 saddles came out over 4 kJ/mol lower. The largest fall in a barrier was 41 kJ/mol (13%). The reaction enthalpies moved by a mean of 0.1 kJ/mol (0.04%). That leaves out 1 whose repeat hadn't ended.", "products_less_reactants": {"enthalpy_at_298_K_kJ_per_mol": {"ωB97M-V": 54.7, "PBE0-D3(BJ)": 63.8, "r²SCAN-D4": 74.7, "ωB97M(2)": 64.6, "CCSD(T)": 58.2}, "agreement": "The 5 values agree on its sign. They span 20 kJ/mol, or 37% of ωB97M-V's.", "its_parts_kJ_per_mol": {"ωB97M-V electronic energy": 51.5, "spin–orbit shift": 0.0, "PBE0-D3(BJ) zero-point energy": 1.5, "heating to 298 K": 1.7}, "PBE0-D3(BJ)_entropy_at_298_K_J_per_mol_K": 121, "ωB97M-V_Gibbs_energy_at_1_bar_kJ_per_mol": {"298 K": 19, "500 K": -6, "700 K": -29}, "D3(BJ)_dispersion's_part_of_PBE0's_value_kJ_per_mol": 7.0}, "barrier": {"path": "One step, in the reactant's spin, in which a hydrogen moves from the centre to the ligand, which leaves. No other mechanism was searched, and one may be faster.", "search": "It's the lowest found in 16 tries with the learned potential OrbMol-v2, refined in PBE0-D3(BJ). It was followed downhill to both sides in PBE0-D3(BJ) too.", "check_against_measurements": "This reaction counts as unchecked, as the check had too few cases like it. A check on 9 measured activation energies (of β-hydride elimination from alkyls of B, Al and Ga, and of the decay of SiH4, Si2H6 and GeH4) missed its marks, as only 5 gave a saddle in PBE0. With ωB97M-V added for such saddles, 9 of the same cases give one, and ωB97M-V is off by a mean of 10 kJ/mol (6.3%), and most on Si2H6, whose saddle lies under its products. Its changes between like molecules are 83% off, and too few are clear for a verdict.", "from_the_separate_reactants_to_the_saddle_without_tunnelling": {"enthalpy_at_298_K_kJ_per_mol": {"ωB97M-V": 272.2, "PBE0-D3(BJ)": 254.6, "r²SCAN-D4": 243.5, "ωB97M(2)": 275.7, "CCSD(T)": 263.0}, "agreement": "The 5 values agree on its sign. They span 32 kJ/mol, or 12% of ωB97M-V's.", "its_parts_kJ_per_mol": {"ωB97M-V electronic energy": 278.5, "spin–orbit shift": 0.0, "PBE0-D3(BJ) zero-point energy": -7.2, "heating to 298 K": 0.9}, "PBE0-D3(BJ)_entropy_at_298_K_J_per_mol_K": 16, "ωB97M-V_Gibbs_energy_at_1_bar_kJ_per_mol": {"298 K": 267, "500 K": 266, "700 K": 264}, "D3(BJ)_dispersion's_part_of_PBE0's_value_kJ_per_mol": -0.5}, "saddle_in_PBE0-D3(BJ)": {"imaginary_wavenumber_cm⁻¹": 1257, "breaking": [{"bond": "Ga–H", "length_Å": 1.551, "order": 0.73}, {"bond": "Ga–C", "length_Å": 2.233, "order": 0.74}], "forming": [{"bond": "C–H", "length_Å": 1.682, "order": 0.21}], "moving_hydrogen's_intrinsic_charge_e": 0.07, "centre's_intrinsic_charge_e": 0.27, "atoms_Å": "Ga 0.000 0.000 0.000; H -0.610 -1.292 0.578; H 1.040 1.126 0.235; C 2.737 -0.222 1.564; C 3.616 -0.149 2.635; C 3.238 0.508 3.797; C 1.984 1.098 3.882; C 1.108 1.020 2.809; C 1.463 0.329 1.654; H 3.057 -0.722 0.652; H 4.600 -0.599 2.561; H 3.926 0.573 4.632; H 1.693 1.623 4.784; H 0.135 1.500 2.888"}}, "rates": {"method": "Transition-state theory for this one path, with no tunnelling or recrossing. It's capped where the step or its reverse would outrun the collisions of hard spheres 5 Å across. It's the forward rate alone, in the high-pressure limit, so a small molecule at a reactor's pressure can be far slower, and a surface far faster. The rates aren't checked against measurements, and an error of 10 kJ/mol changes one 8-fold at 300 °C. The methods share their entropies, whose error can be tenfold too, and isn't in the spread.", "200 °C": {"log10_of_the_rate_per_s": {"ωB97M-V": -16.3, "PBE0-D3(BJ)": -14.4, "r²SCAN-D4": -13.2, "ωB97M(2)": -16.7, "CCSD(T)": -15.3}, "spread_across_methods_in_powers_of_ten": 3.6, "in_ωB97M-V": {"set_by": "the saddle", "ΔH_kJ_per_mol": 272, "log10_of_the_prefactor_of_exp(−ΔH/RT)_per_s": 13.6}}, "300 °C": {"log10_of_the_rate_per_s": {"ωB97M-V": -11.1, "PBE0-D3(BJ)": -9.5, "r²SCAN-D4": -8.5, "ωB97M(2)": -11.4, "CCSD(T)": -10.2}, "spread_across_methods_in_powers_of_ten": 2.9, "in_ωB97M-V": {"set_by": "the saddle", "ΔH_kJ_per_mol": 271, "log10_of_the_prefactor_of_exp(−ΔH/RT)_per_s": 13.6}}, "400 °C": {"log10_of_the_rate_per_s": {"ωB97M-V": -7.4, "PBE0-D3(BJ)": -6.0, "r²SCAN-D4": -5.2, "ωB97M(2)": -7.7, "CCSD(T)": -6.7}, "spread_across_methods_in_powers_of_ten": 2.5, "in_ωB97M-V": {"set_by": "the saddle", "ΔH_kJ_per_mol": 271, "log10_of_the_prefactor_of_exp(−ΔH/RT)_per_s": 13.6}}}, "species": [{"species": "GaH2Ph", "name": "dihydrido(phenyl)gallium", "formula": "C6H7Ga", "spin": "singlet", "starts_relaxed": {"by the learned potential": 24, "by DFT, until clearly higher": 1}, "in_PBE0-D3(BJ)": {"bonds_to_the_centre": [{"ligand": "H", "count": 2, "distances_Å": {"Ga–H": 1.556}, "bond_order": 0.94, "relaxed_force_constant_N_per_m": 225, "ligand's_intrinsic_charge_e": -0.16}, {"ligand": "Ph", "count": 1, "distances_Å": {"Ga–C": 1.939}, "bond_order": 0.91, "relaxed_force_constant_N_per_m": 255, "ligand's_intrinsic_charge_e": -0.26}], "angles_degrees": {"C–Ga–H": [119], "H–Ga–H": [122]}, "centre's_charge_e": {"intrinsic": 0.57, "Bader": 1.22}, "dipole_moment_D": 1.04, "highest_filled_level_eV": -7.42, "orbital_gap_eV": 5.7, "zero_point_energy_kJ_per_mol": 273.0, "entropy_at_298_K_J_per_mol_K": 346, "strongest_harmonic_infrared_bands_[cm⁻¹,km/mol]": [[481, 58], [618, 125], [721, 45], [752, 214], [1975, 393]], "atoms_Å": "Ga 0.000 0.000 0.000; H -1.522 0.250 0.203; H 0.583 -0.430 -1.376; C 2.578 0.019 1.365; C 3.441 0.184 2.438; C 2.940 0.565 3.675; C 1.579 0.781 3.836; C 0.721 0.615 2.759; C 1.203 0.231 1.504; H 2.982 -0.279 0.403; H 4.504 0.016 2.312; H 3.612 0.693 4.515; H 1.187 1.078 4.802; H -0.341 0.787 2.898"}}, {"species": "GaH", "name": "gallium monohydride", "formula": "HGa", "spin": "singlet", "spins_tried": ["singlet", "triplet"], "starts_relaxed": {"by the learned potential": 14, "by DFT, until clearly higher": 2}, "in_PBE0-D3(BJ)": {"bonds_to_the_centre": [{"ligand": "H", "count": 1, "distances_Å": {"Ga–H": 1.674}, "bond_order": 0.96, "relaxed_force_constant_N_per_m": 145, "ligand's_intrinsic_charge_e": -0.2}], "centre's_charge_e": {"intrinsic": 0.2, "Bader": 0.51}, "dipole_moment_D": 0.47, "highest_filled_level_eV": -5.97, "orbital_gap_eV": 4.27, "zero_point_energy_kJ_per_mol": 9.4, "entropy_at_298_K_J_per_mol_K": 200, "strongest_harmonic_infrared_bands_[cm⁻¹,km/mol]": [[1572, 852]], "atoms_Å": "Ga 0.000 0.000 0.000; H -1.279 0.527 0.943"}}, {"species": "C6H6", "name": "benzene", "formula": "C6H6", "smiles": "c1ccccc1", "spin": "singlet"}], "run_times": ["search over shapes, conformers and spins, with the learned potential OrbMol-v2, 3 runs (2 to 14 atoms): 13 to 74 s each on 4 vCPUs (AMD EPYC).", "PBE0-D3(BJ) relaxations and vibrations, in the DFT code (14 atoms): 127 s on 8 vCPUs (AMD EPYC).", "single points in four functionals, with PBE0's charges and bond orders, in the DFT code, 2 runs (14 atoms): 96 to 135 s each on 8 vCPUs (AMD EPYC).", "PBE0-D3(BJ) relaxations and vibrations, in the DFT code, 2 runs (2 to 12 atoms): 22 to 37 s each on 4 vCPUs (AMD EPYC).", "single points in four functionals, with PBE0's charges and bond orders, in the DFT code, 2 runs (2 to 12 atoms): 22 to 59 s each on 4 vCPUs (AMD EPYC).", "CCSD(T) in a triple-zeta basis, and MP2 in a quadruple-zeta one, in the DFT code, 3 runs (12 to 14 atoms): 21 to 149 s each on 16 vCPUs (AMD EPYC).", "CCSD(T) in a triple-zeta basis, and MP2 in a quadruple-zeta one, in the DFT code (2 atoms): 5 s on 4 vCPUs (AMD EPYC).", "search for the saddle point, with the learned potential OrbMol-v2 (14 atoms): 197 s on 4 vCPUs (AMD EPYC).", "PBE0-D3(BJ) saddle search and vibrations, in the DFT code (14 atoms): 475 s on 8 vCPUs (AMD EPYC)."]}